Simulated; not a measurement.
{"formula": "Bi2Te3", "space_group": "R-3m", "property": "an insulator's onset of absorption, refractive index and limiting solar efficiency", "method": {"name": "an absorption spectrum, starting from the crystal as relaxed in r²SCAN+rVV10", "program": "dft", "settings": {"gap": "G0W0", "wavelength": 589, "thickness": 500}, "run_in": "r²SCAN+rVV10", "by_quantity": ["optical gap: r²SCAN+rVV10 with independent particles and G₀W₀'s gap, where absorption reaches 1 per μm", "band gap: G₀W₀ from r²SCAN", "birefringence: r²SCAN+rVV10 with independent particles and G₀W₀'s gap, at long wavelengths; in size", "electronic permittivity: r²SCAN+rVV10 with independent particles and G₀W₀'s gap; a mean over directions", "refractive index: r²SCAN+rVV10 with independent particles and G₀W₀'s gap, at long wavelengths; a mean over directions"], "in_general": "Direct transitions are summed as independent particles, usually on r²SCAN's bands, and all are moved by one shift, to the chosen method's least direct gap. Excitons, local fields, phonons and spin–orbit coupling are left out. Abbe numbers are typically a quarter too high, and absorption near the edge is often only half the measured. The DFT code gives the shifted dielectric function and the gap's transitions, from few k-points, since it interpolates by k·p theory. Our own scripts work out the absorption, indices, Kane energy and a film's limiting efficiency under NREL's ASTM G173 spectrum.", "caveats": ["A shift to G₀W₀'s gap, with no excitons to draw the absorption back down, tends to make the index and its dispersion too low, most where the gap is wide."]}, "notes": ["A shift to G₀W₀'s gap, with no excitons to draw the absorption back down, tends to make the index and its dispersion too low, most where the gap is wide. Our tests of the index and the Abbe number were with HSE06's gap."], "structure": {"cell": {"a": 4.393, "c": 31.47}, "sites": [["Bi", "6c", 0, 0, 0.3982], ["Te", "3a", 0, 0, 0], ["Te", "6c", 0, 0, 0.2141]], "relaxed_in": "r²SCAN+rVV10", "starting_structure": "a measured one from the Crystallography Open Database"}, "values": {"photon_energy_at_which_absorption_reaches_1_per_μm_in_eV": 1.12, "height_of_the_onset_of_absorption_above_the_band_gap_in_eV": 0.23, "Kane_energy_of_the_transition_across_the_least_direct_gap_in_eV": 0.53, "spread_of_the_onset_of_absorption_between_polarisations_in_eV": 0.02, "absorption_coefficient_at_589_nm_in_per_μm": 76.7, "limiting_solar_efficiency_of_a_film_500_nm_thick_in_%": 24.6, "refractive_index_at_589_nm": 6.93, "refractive_index_at_589_nm_if_that_lies_below_the_direct_gap": null, "long-wave_refractive_index_by_independent_particles": 4.94, "electronic_permittivity_by_independent_particles": 24.43, "birefringence_at_589_nm": 0.328, "birefringence_at_589_nm_if_that_lies_below_the_direct_gap": null, "long-wave_birefringence_by_independent_particles": 0.233, "Abbe_number": null, "band_gap_by_G₀W₀_to_which_the_spectrum_is_moved_in_eV": 0.88}, "notes_on_the_results": {"notes": ["Optical spectrum by independent particles, in the DFT code with r²SCAN+rVV10, without excitons, local fields, phonons or spin–orbit coupling. Every transition is moved up by 0.19 eV, which makes the least direct gap the same as in G₀W₀ from r²SCAN, 0.88 eV. That is also its band gap.", "The transition across r²SCAN+rVV10's least direct gap, at Γ, is weak: its Kane energy 2|p|²/m is 0.53 eV, as a mean over polarisations (0.00 across c and 1.6 along c). The first one at that point whose mean Kane energy is 1 eV or more lies 0.34 eV higher.", "Averaged over polarisations, absorption reaches 1 per μm (10⁴ cm⁻¹) at 1.12 eV, which is 0.23 eV above the band gap of 0.88 eV, and 10 per μm at 1.43 eV. At 589 nm (2.10 eV) it is 77 per μm.", "The polarisations' onsets lie close together: their spread, from where one reaches 1 per μm to where all do, is 0.02 eV.", "Up to 8 eV, the mean ε₂ has peaks of 61 at 2.4 eV and 6.1 at 7.3 eV.", "With the ions held, the mean permittivity is 24.43 in the static limit, for a long-wave index of 4.94 and a birefringence of 0.233. At 589 nm the mean refractive index is 6.93 (6.89 across c and 7.22 along c), with a birefringence of 0.328. That photon's energy lies above the direct gap, so the index there is the real part of a complex one, and can change fast with the wavelength. The mean index doesn't rise from 656 nm to 486, where it is 7.20 and 4.68, so it has no Abbe number.", "Sunlight (AM1.5G) offers 52.1 mA/cm² above the band gap of 0.88 eV, of which a film 500 nm thick on a mirror, with no reflection at its front, absorbs 44.9. With only the radiative loss of a perfect absorber with that gap, the film's efficiency would be 24.6%.", "Local fields would lower the index and the absorption most for light polarised perpendicular to its layers. With Bi, spin–orbit coupling could lower the edge by anything from almost nothing to about 1.2 eV, depending on which states form it, and any change that the coupling has been found to make in this crystal's gap is a guide to how much. If p, d or f levels of Bi and Te form a band edge, spin–orbit coupling mixes them, which can brighten a weak or forbidden transition, though not one that parity forbids."]}, "run_times": {"this_calculation": ["G₀W₀@r²SCAN quasiparticle energies with their ground state, 5 runs (5 atoms): from 11 s (4 k-points, 437 bands, 100 eV screening cutoff) to 5.5 min (4 k-points, 1,716 bands, 260 eV screening cutoff) on 4 vCPUs (Intel Xeon), summing to 9.2 min.", "G₀W₀@r²SCAN quasiparticle energies with their ground state (5 atoms, 100 k-points, 437 bands, 100 eV screening cutoff): 21 min on 16 vCPUs (Intel Xeon).", "r²SCAN+rVV10 single point with band energies (5 atoms, 144 k-points, bands at 16 k-points): 7 s on 4 vCPUs (Intel Xeon).", "r²SCAN+rVV10 single point with independent-particle optics, 2 runs (5 atoms, 242 k-points): 31 s (1 k-point for the optics, 10 empty bands) and 6.9 min (31 empty bands) on 4 vCPUs (Intel Xeon).", "Together these used 6.8 vCPU-hours."]}}